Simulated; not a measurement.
{"formula": "Cu3O4", "space_group": "Ibam", "property": "altermagnetism and spin splitting", "method": {"name": "r²SCAN", "program": "dft", "known_error": "Its classing of a given order agreed with a second analysis for all 137 antiferromagnets in our tests, so it is as sure as the calculated order and structure."}, "notes": ["These values belong to the calculated collinear order, which may well not be the real one, and another order would have others.", "In the calculated order, spins are parallel out to 2.98 Å, and opposed in all of the Cu1–Cu1 pairs at 5.02 Å and in all at 5.84 Å. An element's sites are numbered as they come in the structure. The real crystal's pattern can be another.", "The remaining notes are on the crystal's structure and ground state.", "Without a U, r²SCAN can turn an insulating oxide or halide with moments into a metal.", "r²SCAN can give a metal moments that are too large, or that the real one lacks, and can choose the wrong order."], "values": {"is_altermagnet": false, "largest_spin_moment_within_a_sphere_μB": 0.93, "best_other_order_less_best_altermagnet_meV_per_magnetic_atom": -66}, "structure": {"cell": {"a": 7.429, "b": 6.758, "c": 5.967}, "sites": [["Cu", "4c", 0, 0, 0], ["Cu", "8e", 0.25, 0.25, 0.25], ["O", "8g", 0, 0.1938, 0.25], ["O", "8j", 0.2443, 0.4166, 0]], "relaxed_in": "r²SCAN", "starting_structure": "a calculated one from the Alexandria database"}, "ground_state": {"method": "r²SCAN", "program": "dft", "energy_above_hull_meV_per_atom": 79, "magnetic_order": "antiferromagnetic"}, "notes_on_the_results": {"notes": ["It isn't an altermagnet, since a translation takes one spin's atoms to the other's, which makes the two spins' bands the same at every k-point. Of the orders that were searched, the best altermagnet lies 66 meV per magnetic atom higher. That compares the best order of each sort on the structure and k-points of the search's rougher runs, and so leaves out what each gains by relaxing.", "The remaining notes are on the crystal's structure and ground state.", "The crystal lies 79 meV per atom above another structure of this formula, one built by analogy with a form of Ag₃O₄, in space group P2_1/c."]}}